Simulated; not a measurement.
{"material": "amorphous Al₀.₇Be₀.₃O₁.₁₆N₀.₁₃ on GaN", "family": "amorphous insulators on GaN and silicon carbide", "design": {"channel": "GaN", "host": "Al", "guest": "Be", "share": 0.3, "nitrogen": 0.1}, "what": "one periodic stack of amorphous Al₀.₇Be₀.₃O₁.₁₆N₀.₁₃ and GaN(0001), with two interfaces", "formula": "Al42Be18Ga120H18N128O78", "method": "Quenched from the melt with the learned potential PET-MAD, and partly relaxed in r²SCAN with the channel's inner planes held. The barriers use this stack's line-up, HSE06 edges for the channel, and dielectric-dependent PBE0 edges for the vibrating glass. The channel is two mirrored halves, whose backs are capped with hydrogen and face each other across a gap.", "check_against_measurements": {"summary": "Barriers for holes were compared with 18 photoemission values from three groups, mostly of simple oxides on GaN. A change of insulator within one group's values was 0.63 eV off, against 1.03 eV for predicting no change, but among the metal oxides alone it was hardly better than predicting no change. Barriers for electrons failed the same check (1.6 eV off, no better than no change), and oxynitrides, the interface's own dipole and the other properties are unchecked.", "properties": {"barrier for holes": {"bar": "missed, with an error in a change of 0.63 eV, where 0.5 was allowed and predicting no change gives 1.03", "least_change_taken_as_resolved": "0.65 eV"}}, "failed": {"barrier for electrons": "an error in a change of 1.63 eV, against a bar of 0.50 and 1.60 for predicting no change"}}, "known_limit": "Against 12 measured cases on GaN and SiC, ten of this method's conduction edges were within about 0.8 eV, as often high as low. MgO's was about 3 eV too low, and that of an oxide of Al and Ti 1.5 eV too high. So a change in the barrier for electrons between insulators was no better than predicting none.", "caveats": ["By our own rule, a cell is partly crystallised if its cations' strongest Bragg peak is over half a perfect crystal's. Glassy ones have 0.15 to 0.4 of it, and some lie between.", "The hybrid's gaps of these glasses can miss those of real films by about 2 eV either way. Silica's is 9.9 eV against a measured 8.9 (Afanas'ev and Stesmans, 2000), and MgO's barriers on GaN are 2.3 eV for holes and 0.1 for electrons, against a measured 1.2 and 2.8 (Supardan and colleagues, 2019)."], "against_photoemission": "This very pair wasn't compared. In the check's Al₂O₃ on GaN, the insulator's conduction edge over the channel's valence edge is 0.13 eV above the median of 3 series of measurements (whose values span 0.8 eV), and the barrier for holes is within 0.1 eV of the median of 2 series of measurements (whose values span 0.8 eV). Nitrogen moves the valence edge, and this design may miss by another amount.", "quench_ps": 13.8, "partly_crystallised": false, "strongest_bragg_peak_of_the_cations": 0.212, "barriers_ev": {"electrons": 2.045, "holes": 1.256}, "r2scan_gap_at_one_k_point_ev": 0.274, "largest_force_left_ev_angstrom": 0.088, "structure_from_learned_potential": {"lattice_angstrom": [[9.567, 5.524, 0.0], [-9.567, 5.524, 0.0], [0.0, 0.0, 45.485]], "sites_fractional": [["Ga", 0.9966, 0.4914, 0.6208], ["Ga", 0.1667, 0.8318, 0.615], ["Ga", 0.0071, 0.0037, 0.6162], ["Ga", 0.17, 0.3349, 0.6162], ["Ga", 0.3295, 0.6675, 0.6157], ["Ga", 0.3332, 0.1684, 0.6183], ["Ga", 0.4982, 0.5038, 0.6145], ["Ga", 0.6665, 0.8319, 0.6139], ["Ga", 0.4941, 0.9936, 0.6175], ["Ga", 0.6597, 0.3321, 0.6153], ["Ga", 0.8365, 0.6705, 0.6136], ["Ga", 0.8258, 0.1585, 0.615], ["N", 0.1583, 0.6592, 0.6028], ["N", 0.3337, 0.0026, 0.6033], ["N", 0.1708, 0.1704, 0.6022], ["N", 0.3313, 0.5023, 0.6017], ["N", 0.4987, 0.8316, 0.6017], ["N", 0.4967, 0.3353, 0.6027], ["N", 0.6672, 0.6662, 0.601], ["N", 0.8367, 0.9984, 0.6025], ["N", 0.6598, 0.1638, 0.6023], ["N", 0.8324, 0.4978, 0.604], ["N", 0.0036, 0.8366, 0.6013], ["N", 0.9975, 0.3274, 0.6038], ["Ga", 0.1648, 0.6649, 0.56], ["Ga", 0.3339, 0.001, 0.56], ["Ga", 0.1677, 0.1674, 0.5596], ["Ga", 0.3328, 0.5004, 0.5592], ["Ga", 0.4993, 0.8332, 0.5592], ["Ga", 0.4991, 0.3331, 0.5595], ["Ga", 0.6666, 0.6665, 0.5586], ["Ga", 0.8346, 0.0001, 0.5593], ["Ga", 0.6652, 0.1658, 0.5595], ["Ga", 0.8342, 0.4994, 0.5602], ["Ga", 0.001, 0.8344, 0.5589], ["Ga", 0.0002, 0.3334, 0.5603], ["N", 0.0, 0.5, 0.5457], ["N", 0.1667, 0.8333, 0.5457], ["N", 0.0, 0.0, 0.5457], ["N", 0.1667, 0.3333, 0.5457], ["N", 0.3333, 0.6667, 0.5457], ["N", 0.3333, 0.1667, 0.5457], ["N", 0.5, 0.5, 0.5457], ["N", 0.6667, 0.8333, 0.5457], ["N", 0.5, 0.0, 0.5457], ["N", 0.6667, 0.3333, 0.5457], ["N", 0.8333, 0.6667, 0.5457], ["N", 0.8333, 0.1667, 0.5457], ["Ga", 0.0, 0.5, 0.5027], ["Ga", 0.1667, 0.8333, 0.5027], ["Ga", 0.0, 0.0, 0.5027], ["Ga", 0.1667, 0.3333, 0.5027], ["Ga", 0.3333, 0.6667, 0.5027], ["Ga", 0.3333, 0.1667, 0.5027], ["Ga", 0.5, 0.5, 0.5027], ["Ga", 0.6667, 0.8333, 0.5027], ["Ga", 0.5, 0.0, 0.5027], ["Ga", 0.6667, 0.3333, 0.5027], ["Ga", 0.8333, 0.6667, 0.5027], ["Ga", 0.8333, 0.1667, 0.5027], ["N", 0.1667, 0.6667, 0.4886], ["N", 0.3333, 1.0, 0.4886], ["N", 0.1667, 0.1667, 0.4886], ["N", 0.3333, 0.5, 0.4886], ["N", 0.5, 0.8333, 0.4886], ["N", 0.5, 0.3333, 0.4886], ["N", 0.6667, 0.6667, 0.4886], ["N", 0.8333, 1.0, 0.4886], ["N", 0.6667, 0.1667, 0.4886], ["N", 0.8333, 0.5, 0.4886], ["N", 0.0, 0.8333, 0.4886], ["N", 1.0, 0.3333, 0.4886], ["Ga", 0.1667, 0.6667, 0.4456], ["Ga", 0.3333, 1.0, 0.4456], ["Ga", 0.1667, 0.1667, 0.4456], ["Ga", 0.3333, 0.5, 0.4456], ["Ga", 0.5, 0.8333, 0.4456], ["Ga", 0.5, 0.3333, 0.4456], ["Ga", 0.6667, 0.6667, 0.4456], ["Ga", 0.8333, 1.0, 0.4456], ["Ga", 0.6667, 0.1667, 0.4456], ["Ga", 0.8333, 0.5, 0.4456], ["Ga", 0.0, 0.8333, 0.4456], ["Ga", 1.0, 0.3333, 0.4456], ["N", 0.0, 0.5, 0.4315], ["N", 0.1667, 0.8333, 0.4315], ["N", 0.0, 0.0, 0.4315], ["N", 0.1667, 0.3333, 0.4315], ["N", 0.3333, 0.6667, 0.4315], ["N", 0.3333, 0.1667, 0.4315], ["N", 0.5, 0.5, 0.4315], ["N", 0.6667, 0.8333, 0.4315], ["N", 0.5, 0.0, 0.4315], ["N", 0.6667, 0.3333, 0.4315], ["N", 0.8333, 0.6667, 0.4315], ["N", 0.8333, 0.1667, 0.4315], ["Ga", 0.0, 0.5, 0.3885], ["Ga", 0.1667, 0.8333, 0.3885], ["Ga", 0.0, 0.0, 0.3885], ["Ga", 0.1667, 0.3333, 0.3885], ["Ga", 0.3333, 0.6667, 0.3885], ["Ga", 0.3333, 0.1667, 0.3885], ["Ga", 0.5, 0.5, 0.3885], ["Ga", 0.6667, 0.8333, 0.3885], ["Ga", 0.5, 0.0, 0.3885], ["Ga", 0.6667, 0.3333, 0.3885], ["Ga", 0.8333, 0.6667, 0.3885], ["Ga", 0.8333, 0.1667, 0.3885], ["N", 0.1667, 0.6667, 0.3744], ["N", 0.3333, 1.0, 0.3744], ["N", 0.1667, 0.1667, 0.3744], ["N", 0.3333, 0.5, 0.3744], ["N", 0.5, 0.8333, 0.3744], ["N", 0.5, 0.3333, 0.3744], ["N", 0.6667, 0.6667, 0.3744], ["N", 0.8333, 1.0, 0.3744], ["N", 0.6667, 0.1667, 0.3744], ["N", 0.8333, 0.5, 0.3744], ["N", 0.0, 0.8333, 0.3744], ["N", 1.0, 0.3333, 0.3744], ["H", 0.3333, 1.0, 0.352], ["H", 0.1667, 0.1667, 0.352], ["H", 0.3333, 0.5, 0.352], ["H", 0.5, 0.8333, 0.352], ["H", 0.6667, 0.6667, 0.352], ["H", 0.6667, 0.1667, 0.352], ["H", 0.8333, 0.5, 0.352], ["H", 0.0, 0.8333, 0.352], ["H", 1.0, 0.3333, 0.352], ["Ga", 0.0023, 0.5036, 0.0001], ["Ga", 0.1623, 0.8342, 0.0005], ["Ga", 0.9979, 0.9983, 0.0031], ["Ga", 0.1697, 0.3336, 0.001], ["Ga", 0.328, 0.6594, 0.9978], ["Ga", 0.3336, 0.1684, 0.0015], ["Ga", 0.5068, 0.4993, 0.996], ["Ga", 0.661, 0.8333, 0.9973], ["Ga", 0.4949, 0.9942, 0.0011], ["Ga", 0.6656, 0.3334, 0.9999], ["Ga", 0.832, 0.6706, 0.9975], ["Ga", 0.8344, 0.1652, 0.0001], ["N", 0.1648, 0.6685, 0.0139], ["N", 0.3309, 0.0004, 0.0146], ["N", 0.1664, 0.166, 0.0152], ["N", 0.3375, 0.4974, 0.0133], ["N", 0.494, 0.8284, 0.0145], ["N", 0.5014, 0.3313, 0.0147], ["N", 0.6661, 0.6684, 0.0123], ["N", 0.8291, 0.9988, 0.0141], ["N", 0.6664, 0.1646, 0.0127], ["N", 0.8331, 0.5025, 0.0127], ["N", 0.996, 0.8308, 0.0151], ["N", 0.0013, 0.3344, 0.0138], ["Ga", 0.1674, 0.6673, 0.0568], ["Ga", 0.333, 0.0, 0.0573], ["Ga", 0.1672, 0.1669, 0.0578], ["Ga", 0.3352, 0.5005, 0.0562], ["Ga", 0.4993, 0.8319, 0.0567], ["Ga", 0.5004, 0.3339, 0.0571], ["Ga", 0.6663, 0.6668, 0.0556], ["Ga", 0.8315, 0.9991, 0.057], ["Ga", 0.6665, 0.1664, 0.0567], ["Ga", 0.8335, 0.5013, 0.0563], ["Ga", 0.9992, 0.832, 0.0574], ["Ga", 0.0005, 0.3336, 0.057], ["N", 0.0, 0.5, 0.0712], ["N", 0.1667, 0.8333, 0.0712], ["N", 0.0, 0.0, 0.0712], ["N", 0.1667, 0.3333, 0.0712], ["N", 0.3333, 0.6667, 0.0712], ["N", 0.3333, 0.1667, 0.0712], ["N", 0.5, 0.5, 0.0712], ["N", 0.6667, 0.8333, 0.0712], ["N", 0.5, 0.0, 0.0712], ["N", 0.6667, 0.3333, 0.0712], ["N", 0.8333, 0.6667, 0.0712], ["N", 0.8333, 0.1667, 0.0712], ["Ga", 0.0, 0.5, 0.1142], ["Ga", 0.1667, 0.8333, 0.1142], ["Ga", 0.0, 0.0, 0.1142], ["Ga", 0.1667, 0.3333, 0.1142], ["Ga", 0.3333, 0.6667, 0.1142], ["Ga", 0.3333, 0.1667, 0.1142], ["Ga", 0.5, 0.5, 0.1142], ["Ga", 0.6667, 0.8333, 0.1142], ["Ga", 0.5, 0.0, 0.1142], ["Ga", 0.6667, 0.3333, 0.1142], ["Ga", 0.8333, 0.6667, 0.1142], ["Ga", 0.8333, 0.1667, 0.1142], ["N", 0.1667, 0.6667, 0.1283], ["N", 0.3333, 1.0, 0.1283], ["N", 0.1667, 0.1667, 0.1283], ["N", 0.3333, 0.5, 0.1283], ["N", 0.5, 0.8333, 0.1283], ["N", 0.5, 0.3333, 0.1283], ["N", 0.6667, 0.6667, 0.1283], ["N", 0.8333, 1.0, 0.1283], ["N", 0.6667, 0.1667, 0.1283], ["N", 0.8333, 0.5, 0.1283], ["N", 0.0, 0.8333, 0.1283], ["N", 1.0, 0.3333, 0.1283], ["Ga", 0.1667, 0.6667, 0.1713], ["Ga", 0.3333, 1.0, 0.1713], ["Ga", 0.1667, 0.1667, 0.1713], ["Ga", 0.3333, 0.5, 0.1713], ["Ga", 0.5, 0.8333, 0.1713], ["Ga", 0.5, 0.3333, 0.1713], ["Ga", 0.6667, 0.6667, 0.1713], ["Ga", 0.8333, 1.0, 0.1713], ["Ga", 0.6667, 0.1667, 0.1713], ["Ga", 0.8333, 0.5, 0.1713], ["Ga", 0.0, 0.8333, 0.1713], ["Ga", 1.0, 0.3333, 0.1713], ["N", 0.0, 0.5, 0.1854], ["N", 0.1667, 0.8333, 0.1854], ["N", 0.0, 0.0, 0.1854], ["N", 0.1667, 0.3333, 0.1854], ["N", 0.3333, 0.6667, 0.1854], ["N", 0.3333, 0.1667, 0.1854], ["N", 0.5, 0.5, 0.1854], ["N", 0.6667, 0.8333, 0.1854], ["N", 0.5, 0.0, 0.1854], ["N", 0.6667, 0.3333, 0.1854], ["N", 0.8333, 0.6667, 0.1854], ["N", 0.8333, 0.1667, 0.1854], ["Ga", 0.0, 0.5, 0.2284], ["Ga", 0.1667, 0.8333, 0.2284], ["Ga", 0.0, 0.0, 0.2284], ["Ga", 0.1667, 0.3333, 0.2284], ["Ga", 0.3333, 0.6667, 0.2284], ["Ga", 0.3333, 0.1667, 0.2284], ["Ga", 0.5, 0.5, 0.2284], ["Ga", 0.6667, 0.8333, 0.2284], ["Ga", 0.5, 0.0, 0.2284], ["Ga", 0.6667, 0.3333, 0.2284], ["Ga", 0.8333, 0.6667, 0.2284], ["Ga", 0.8333, 0.1667, 0.2284], ["N", 0.1667, 0.6667, 0.2425], ["N", 0.3333, 1.0, 0.2425], ["N", 0.1667, 0.1667, 0.2425], ["N", 0.3333, 0.5, 0.2425], ["N", 0.5, 0.8333, 0.2425], ["N", 0.5, 0.3333, 0.2425], ["N", 0.6667, 0.6667, 0.2425], ["N", 0.8333, 1.0, 0.2425], ["N", 0.6667, 0.1667, 0.2425], ["N", 0.8333, 0.5, 0.2425], ["N", 0.0, 0.8333, 0.2425], ["N", 1.0, 0.3333, 0.2425], ["H", 0.3333, 1.0, 0.2649], ["H", 0.1667, 0.1667, 0.2649], ["H", 0.3333, 0.5, 0.2649], ["H", 0.5, 0.8333, 0.2649], ["H", 0.6667, 0.6667, 0.2649], ["H", 0.6667, 0.1667, 0.2649], ["H", 0.8333, 0.5, 0.2649], ["H", 0.0, 0.8333, 0.2649], ["H", 1.0, 0.3333, 0.2649], ["O", 0.4333, 0.9413, 0.7568], ["Al", 0.5035, 0.1162, 0.7705], ["Al", 0.0793, 0.7987, 0.7849], ["O", 0.1558, 0.6824, 0.7638], ["Al", 0.4611, 0.9461, 0.7178], ["O", 0.728, 0.5388, 0.7964], ["O", 0.691, 0.3352, 0.9584], ["O", 0.3634, 0.1436, 0.7626], ["O", 0.1027, 0.4203, 0.9091], ["O", 0.3238, 0.3504, 0.908], ["O", 0.0565, 0.8204, 0.7456], ["O", 0.6865, 0.6369, 0.7038], ["O", 0.5427, 0.5266, 0.756], ["Be", 0.6349, 0.606, 0.7846], ["Al", 0.4567, 0.1522, 0.8873], ["N", 0.9526, 0.4347, 0.6612], ["Be", 0.4471, 0.3699, 0.886], ["O", 0.753, 0.9941, 0.7732], ["Al", 0.0136, 0.8345, 0.6712], ["Be", 0.9622, 0.366, 0.8931], ["Be", 0.991, 0.5566, 0.686], ["O", 0.5712, 0.9551, 0.8229], ["Al", 0.423, 0.8143, 0.8397], ["O", 0.0565, 0.9958, 0.8614], ["O", 0.5377, 0.507, 0.8668], ["O", 0.9876, 0.6862, 0.6966], ["O", 0.695, 0.7444, 0.8994], ["O", 0.2127, 0.1393, 0.8107], ["Al", 0.1584, 0.5754, 0.9353], ["O", 0.0002, 0.489, 0.9584], ["Al", 0.8501, 0.7174, 0.724], ["O", 0.1655, 0.2852, 0.8571], ["O", 0.609, 0.2013, 0.8661], ["O", 0.6695, 0.8337, 0.6553], ["N", 0.6254, 0.9468, 0.7113], ["O", 0.9562, 0.8861, 0.7028], ["O", 0.7611, 0.1232, 0.6545], ["Al", 0.0908, 0.2416, 0.7437], ["Al", 0.0809, 0.4817, 0.7795], ["Al", 0.3056, 0.8332, 0.8949], ["Be", 0.32, 0.0897, 0.7995], ["Al", 0.8457, 0.598, 0.8278], ["O", 0.2629, 0.5347, 0.7719], ["Al", 0.2069, 0.154, 0.8489], ["O", 0.3465, 0.1953, 0.6594], ["Be", 0.3019, 0.8044, 0.6695], ["Al", 0.6034, 0.1305, 0.8309], ["O", 0.527, 0.1281, 0.7065], ["O", 0.3073, 0.6567, 0.6564], ["N", 0.5144, 0.4545, 0.9566], ["O", 0.8072, 0.7109, 0.8479], ["O", 0.9872, 0.3031, 0.7616], ["Al", 0.4691, 0.8175, 0.9471], ["Al", 0.3564, 0.2515, 0.7361], ["Al", 0.492, 0.2398, 0.6832], ["Be", 0.4723, 0.5803, 0.85], ["N", 0.685, 0.2375, 0.7592], ["O", 0.064, 0.2453, 0.704], ["O", 0.842, 0.7206, 0.6528], ["O", 0.467, 0.8358, 0.9079], ["O", 0.768, 0.5651, 0.8973], ["Al", 0.6353, 0.9585, 0.6724], ["Al", 0.9195, 0.8827, 0.8368], ["O", 0.2723, 0.3394, 0.7472], ["O", 0.8628, 0.7159, 0.9577], ["Be", 0.8839, 0.9369, 0.7687], ["Al", 0.1766, 0.1832, 0.6766], ["Al", 0.8449, 0.3392, 0.9461], ["O", 0.3637, 0.2117, 0.8668], ["O", 0.0942, 0.4367, 0.8178], ["O", 0.2168, 0.3486, 0.6567], ["O", 0.829, 0.4568, 0.8492], ["Al", 0.9158, 0.3764, 0.8306], ["Be", 0.3262, 0.5782, 0.8038], ["O", 0.4826, 0.1404, 0.808], ["O", 0.0381, 0.1367, 0.9089], ["O", 0.5087, 0.5508, 0.6543], ["O", 0.9913, 0.0014, 0.9625], ["Be", 0.1958, 0.4015, 0.8349], ["O", 0.469, 0.9366, 0.6574], ["Be", 0.5926, 0.3812, 0.9418], ["Al", 0.7653, 0.4376, 0.7702], ["Al", 0.3187, 0.0034, 0.9479], ["O", 0.2236, 0.1227, 0.7102], ["Be", 0.6792, 0.2033, 0.7242], ["O", 0.2363, 0.9221, 0.8009], ["O", 0.8132, 0.2749, 0.7054], ["Al", 0.6836, 0.8977, 0.8088], ["O", 0.6338, 0.8536, 0.9587], ["Be", 0.6905, 0.6275, 0.8766], ["O", 0.2892, 0.8183, 0.7053], ["Be", 0.1952, 0.8306, 0.831], ["O", 0.1703, 0.2966, 0.9595], ["O", 0.35, 0.5001, 0.8278], ["O", 0.8351, 0.3562, 0.9081], ["O", 0.9146, 0.4617, 0.7899], ["N", 0.7868, 0.1991, 0.818], ["Al", 0.3498, 0.7598, 0.7697], ["O", 0.9776, 0.8667, 0.9145], ["O", 0.6327, 0.7283, 0.7999], ["O", 0.0711, 0.5312, 0.7124], ["O", 0.5529, 0.3202, 0.9067], ["O", 0.3499, 0.7256, 0.807], ["Al", 0.1238, 0.7089, 0.725], ["O", 0.3613, 0.5383, 0.7077], ["Al", 0.6112, 0.8379, 0.8894], ["O", 0.7893, 0.8127, 0.7476], ["O", 0.3328, 0.1647, 0.9586], ["O", 0.508, 0.7341, 0.8577], ["Al", 0.1584, 0.3077, 0.8956], ["O", 0.1641, 0.6932, 0.9099], ["Al", 0.3393, 0.3285, 0.9461], ["O", 0.4489, 0.966, 0.9607], ["Al", 0.6755, 0.6842, 0.6688], ["O", 0.348, 0.0072, 0.9094], ["Al", 0.3451, 0.5261, 0.6713], ["O", 0.8405, 0.9849, 0.8301], ["O", 0.5014, 0.3514, 0.7122], ["Al", 0.7268, 0.3932, 0.885], ["N", 0.3077, 0.8636, 0.8558], ["O", 0.637, 0.3032, 0.6574], ["Al", 0.7784, 0.2823, 0.6684], ["Al", 0.0001, 0.3606, 0.6987], ["O", 0.0307, 0.7104, 0.8198], ["O", 0.1654, 0.8247, 0.6555], ["Al", 0.813, 0.7117, 0.9205], ["O", 0.9391, 0.2924, 0.8638], ["O", 0.4768, 0.7327, 0.751], ["Al", 0.6538, 0.858, 0.7422], ["N", 0.0363, 0.0697, 0.7582], ["O", 0.9712, 0.893, 0.7976], ["Be", 0.6171, 0.5059, 0.7273], ["Be", 0.0885, 0.0534, 0.7902], ["Al", 0.8096, 0.1891, 0.7781], ["O", 0.063, 0.0204, 0.6555], ["Be", 0.008, 0.8703, 0.9495], ["Al", 0.8281, 0.1163, 0.8522], ["N", 0.3162, 0.6525, 0.9572], ["O", 0.8731, 0.1967, 0.9575], ["Be", 0.0187, 0.9931, 0.896], ["O", 0.7262, 0.0081, 0.8794], ["Al", 0.0043, 0.1513, 0.947], ["Al", 0.3888, 0.5352, 0.7451], ["O", 0.1526, 0.8771, 0.9606], ["O", 0.7797, 0.5378, 0.7388], ["Al", 0.0795, 0.9839, 0.7299]]}, "structure_after_r2scan": {"lattice_angstrom": [[9.567, 5.524, 0.0], [-9.567, 5.524, 0.0], [0.0, 0.0, 45.485]], "sites_fractional": [["Ga", 0.9977, 0.4923, 0.6212], ["Ga", 0.1681, 0.8328, 0.6157], ["Ga", 0.0085, 0.0047, 0.6167], ["Ga", 0.1715, 0.3359, 0.6167], ["Ga", 0.3307, 0.6685, 0.6163], ["Ga", 0.3345, 0.1695, 0.6189], ["Ga", 0.4996, 0.5047, 0.6151], ["Ga", 0.6674, 0.8327, 0.6145], ["Ga", 0.4958, 0.9947, 0.6181], ["Ga", 0.6608, 0.3328, 0.6159], ["Ga", 0.8377, 0.6713, 0.6142], ["Ga", 0.8276, 0.1597, 0.6155], ["N", 0.16, 0.6607, 0.6031], ["N", 0.3352, 0.0036, 0.6036], ["N", 0.1723, 0.1714, 0.6025], ["N", 0.3328, 0.5034, 0.602], ["N", 0.4999, 0.8326, 0.602], ["N", 0.498, 0.3362, 0.603], ["N", 0.6685, 0.6673, 0.6012], ["N", 0.8377, 0.9993, 0.6028], ["N", 0.6614, 0.1648, 0.6026], ["N", 0.8333, 0.4986, 0.6041], ["N", 0.0049, 0.8376, 0.6016], ["N", 0.999, 0.3283, 0.604], ["Ga", 0.165, 0.665, 0.5602], ["Ga", 0.3341, 0.0012, 0.5603], ["Ga", 0.1679, 0.1676, 0.5598], ["Ga", 0.3329, 0.5006, 0.5594], ["Ga", 0.4994, 0.8333, 0.5594], ["Ga", 0.4992, 0.3332, 0.5598], ["Ga", 0.6668, 0.6667, 0.5588], ["Ga", 0.8347, 0.0002, 0.5596], ["Ga", 0.6652, 0.1659, 0.5597], ["Ga", 0.8342, 0.4996, 0.5604], ["Ga", 0.0012, 0.8345, 0.5592], ["Ga", 0.0004, 0.3335, 0.5605], ["N", 0.0, 0.5, 0.5457], ["N", 0.1667, 0.8333, 0.5457], ["N", 0.0, 0.0, 0.5457], ["N", 0.1667, 0.3333, 0.5457], ["N", 0.3333, 0.6667, 0.5457], ["N", 0.3333, 0.1667, 0.5457], ["N", 0.5, 0.5, 0.5457], ["N", 0.6667, 0.8333, 0.5457], ["N", 0.5, 0.0, 0.5457], ["N", 0.6667, 0.3333, 0.5457], ["N", 0.8333, 0.6667, 0.5457], ["N", 0.8333, 0.1667, 0.5457], ["Ga", 0.0, 0.5, 0.5027], ["Ga", 0.1667, 0.8333, 0.5027], ["Ga", 0.0, 0.0, 0.5027], ["Ga", 0.1667, 0.3333, 0.5027], ["Ga", 0.3333, 0.6667, 0.5027], ["Ga", 0.3333, 0.1667, 0.5027], ["Ga", 0.5, 0.5, 0.5027], ["Ga", 0.6667, 0.8333, 0.5027], ["Ga", 0.5, 0.0, 0.5027], ["Ga", 0.6667, 0.3333, 0.5027], ["Ga", 0.8333, 0.6667, 0.5027], ["Ga", 0.8333, 0.1667, 0.5027], ["N", 0.1667, 0.6667, 0.4886], ["N", 0.3333, 1.0, 0.4886], ["N", 0.1667, 0.1667, 0.4886], ["N", 0.3333, 0.5, 0.4886], ["N", 0.5, 0.8333, 0.4886], ["N", 0.5, 0.3333, 0.4886], ["N", 0.6667, 0.6667, 0.4886], ["N", 0.8333, 1.0, 0.4886], ["N", 0.6667, 0.1667, 0.4886], ["N", 0.8333, 0.5, 0.4886], ["N", 0.0, 0.8333, 0.4886], ["N", 1.0, 0.3333, 0.4886], ["Ga", 0.1667, 0.6667, 0.4456], ["Ga", 0.3333, 1.0, 0.4456], ["Ga", 0.1667, 0.1667, 0.4456], ["Ga", 0.3333, 0.5, 0.4456], ["Ga", 0.5, 0.8333, 0.4456], ["Ga", 0.5, 0.3333, 0.4456], ["Ga", 0.6667, 0.6667, 0.4456], ["Ga", 0.8333, 1.0, 0.4456], ["Ga", 0.6667, 0.1667, 0.4456], ["Ga", 0.8333, 0.5, 0.4456], ["Ga", 0.0, 0.8333, 0.4456], ["Ga", 1.0, 0.3333, 0.4456], ["N", 0.0, 0.5, 0.4315], ["N", 0.1667, 0.8333, 0.4315], ["N", 0.0, 0.0, 0.4315], ["N", 0.1667, 0.3333, 0.4315], ["N", 0.3333, 0.6667, 0.4315], ["N", 0.3333, 0.1667, 0.4315], ["N", 0.5, 0.5, 0.4315], ["N", 0.6667, 0.8333, 0.4315], ["N", 0.5, 0.0, 0.4315], ["N", 0.6667, 0.3333, 0.4315], ["N", 0.8333, 0.6667, 0.4315], ["N", 0.8333, 0.1667, 0.4315], ["Ga", 0.0, 0.5, 0.3885], ["Ga", 0.1667, 0.8333, 0.3885], ["Ga", 0.0, 0.0, 0.3885], ["Ga", 0.1667, 0.3333, 0.3885], ["Ga", 0.3333, 0.6667, 0.3885], ["Ga", 0.3333, 0.1667, 0.3885], ["Ga", 0.5, 0.5, 0.3885], ["Ga", 0.6667, 0.8333, 0.3885], ["Ga", 0.5, 0.0, 0.3885], ["Ga", 0.6667, 0.3333, 0.3885], ["Ga", 0.8333, 0.6667, 0.3885], ["Ga", 0.8333, 0.1667, 0.3885], ["N", 0.1667, 0.6667, 0.3744], ["N", 0.3333, 1.0, 0.3744], ["N", 0.1667, 0.1667, 0.3744], ["N", 0.3333, 0.5, 0.3744], ["N", 0.5, 0.8333, 0.3744], ["N", 0.5, 0.3333, 0.3744], ["N", 0.6667, 0.6667, 0.3744], ["N", 0.8333, 1.0, 0.3744], ["N", 0.6667, 0.1667, 0.3744], ["N", 0.8333, 0.5, 0.3744], ["N", 0.0, 0.8333, 0.3744], ["N", 1.0, 0.3333, 0.3744], ["H", 0.3333, 1.0, 0.352], ["H", 0.1667, 0.1667, 0.352], ["H", 0.3333, 0.5, 0.352], ["H", 0.5, 0.8333, 0.352], ["H", 0.6667, 0.6667, 0.352], ["H", 0.6667, 0.1667, 0.352], ["H", 0.8333, 0.5, 0.352], ["H", 0.0, 0.8333, 0.352], ["H", 1.0, 0.3333, 0.352], ["Ga", 0.0035, 0.5043, 0.0004], ["Ga", 0.1637, 0.8352, 0.0008], ["Ga", 0.9991, 0.9991, 0.0034], ["Ga", 0.171, 0.3342, 0.0014], ["Ga", 0.3295, 0.6602, 0.9983], ["Ga", 0.3347, 0.1686, 0.0018], ["Ga", 0.5082, 0.4998, 0.9964], ["Ga", 0.6621, 0.8341, 0.9979], ["Ga", 0.496, 0.9945, 0.0014], ["Ga", 0.6664, 0.334, 0.0002], ["Ga", 0.8333, 0.6717, 0.9978], ["Ga", 0.8356, 0.1658, 0.0003], ["N", 0.1658, 0.6693, 0.0141], ["N", 0.3322, 0.001, 0.0149], ["N", 0.1678, 0.1666, 0.0155], ["N", 0.3386, 0.498, 0.0136], ["N", 0.4952, 0.8292, 0.0148], ["N", 0.5025, 0.3313, 0.0151], ["N", 0.6676, 0.6694, 0.0126], ["N", 0.8304, 0.9998, 0.0143], ["N", 0.6676, 0.1652, 0.0128], ["N", 0.8342, 0.5034, 0.0129], ["N", 0.9974, 0.8317, 0.0152], ["N", 0.0024, 0.335, 0.014], ["Ga", 0.1673, 0.6673, 0.0568], ["Ga", 0.3331, 0.0002, 0.0574], ["Ga", 0.1673, 0.1671, 0.0578], ["Ga", 0.3353, 0.5004, 0.0563], ["Ga", 0.4993, 0.832, 0.0568], ["Ga", 0.5005, 0.3339, 0.0572], ["Ga", 0.6664, 0.6669, 0.0557], ["Ga", 0.8315, 0.9992, 0.057], ["Ga", 0.6666, 0.1665, 0.0566], ["Ga", 0.8336, 0.5015, 0.0563], ["Ga", 0.9992, 0.8321, 0.0574], ["Ga", 0.0007, 0.3337, 0.057], ["N", 0.0, 0.5, 0.0712], ["N", 0.1667, 0.8333, 0.0712], ["N", 0.0, 0.0, 0.0712], ["N", 0.1667, 0.3333, 0.0712], ["N", 0.3333, 0.6667, 0.0712], ["N", 0.3333, 0.1667, 0.0712], ["N", 0.5, 0.5, 0.0712], ["N", 0.6667, 0.8333, 0.0712], ["N", 0.5, 0.0, 0.0712], ["N", 0.6667, 0.3333, 0.0712], ["N", 0.8333, 0.6667, 0.0712], ["N", 0.8333, 0.1667, 0.0712], ["Ga", 0.0, 0.5, 0.1142], ["Ga", 0.1667, 0.8333, 0.1142], ["Ga", 0.0, 0.0, 0.1142], ["Ga", 0.1667, 0.3333, 0.1142], ["Ga", 0.3333, 0.6667, 0.1142], ["Ga", 0.3333, 0.1667, 0.1142], ["Ga", 0.5, 0.5, 0.1142], ["Ga", 0.6667, 0.8333, 0.1142], ["Ga", 0.5, 0.0, 0.1142], ["Ga", 0.6667, 0.3333, 0.1142], ["Ga", 0.8333, 0.6667, 0.1142], ["Ga", 0.8333, 0.1667, 0.1142], ["N", 0.1667, 0.6667, 0.1283], ["N", 0.3333, 1.0, 0.1283], ["N", 0.1667, 0.1667, 0.1283], ["N", 0.3333, 0.5, 0.1283], ["N", 0.5, 0.8333, 0.1283], ["N", 0.5, 0.3333, 0.1283], ["N", 0.6667, 0.6667, 0.1283], ["N", 0.8333, 1.0, 0.1283], ["N", 0.6667, 0.1667, 0.1283], ["N", 0.8333, 0.5, 0.1283], ["N", 0.0, 0.8333, 0.1283], ["N", 1.0, 0.3333, 0.1283], ["Ga", 0.1667, 0.6667, 0.1713], ["Ga", 0.3333, 1.0, 0.1713], ["Ga", 0.1667, 0.1667, 0.1713], ["Ga", 0.3333, 0.5, 0.1713], ["Ga", 0.5, 0.8333, 0.1713], ["Ga", 0.5, 0.3333, 0.1713], ["Ga", 0.6667, 0.6667, 0.1713], ["Ga", 0.8333, 1.0, 0.1713], ["Ga", 0.6667, 0.1667, 0.1713], ["Ga", 0.8333, 0.5, 0.1713], ["Ga", 0.0, 0.8333, 0.1713], ["Ga", 1.0, 0.3333, 0.1713], ["N", 0.0, 0.5, 0.1854], ["N", 0.1667, 0.8333, 0.1854], ["N", 0.0, 0.0, 0.1854], ["N", 0.1667, 0.3333, 0.1854], ["N", 0.3333, 0.6667, 0.1854], ["N", 0.3333, 0.1667, 0.1854], ["N", 0.5, 0.5, 0.1854], ["N", 0.6667, 0.8333, 0.1854], ["N", 0.5, 0.0, 0.1854], ["N", 0.6667, 0.3333, 0.1854], ["N", 0.8333, 0.6667, 0.1854], ["N", 0.8333, 0.1667, 0.1854], ["Ga", 0.0, 0.5, 0.2284], ["Ga", 0.1667, 0.8333, 0.2284], ["Ga", 0.0, 0.0, 0.2284], ["Ga", 0.1667, 0.3333, 0.2284], ["Ga", 0.3333, 0.6667, 0.2284], ["Ga", 0.3333, 0.1667, 0.2284], ["Ga", 0.5, 0.5, 0.2284], ["Ga", 0.6667, 0.8333, 0.2284], ["Ga", 0.5, 0.0, 0.2284], ["Ga", 0.6667, 0.3333, 0.2284], ["Ga", 0.8333, 0.6667, 0.2284], ["Ga", 0.8333, 0.1667, 0.2284], ["N", 0.1667, 0.6667, 0.2425], ["N", 0.3333, 1.0, 0.2425], ["N", 0.1667, 0.1667, 0.2425], ["N", 0.3333, 0.5, 0.2425], ["N", 0.5, 0.8333, 0.2425], ["N", 0.5, 0.3333, 0.2425], ["N", 0.6667, 0.6667, 0.2425], ["N", 0.8333, 1.0, 0.2425], ["N", 0.6667, 0.1667, 0.2425], ["N", 0.8333, 0.5, 0.2425], ["N", 0.0, 0.8333, 0.2425], ["N", 1.0, 0.3333, 0.2425], ["H", 0.3333, 1.0, 0.2649], ["H", 0.1667, 0.1667, 0.2649], ["H", 0.3333, 0.5, 0.2649], ["H", 0.5, 0.8333, 0.2649], ["H", 0.6667, 0.6667, 0.2649], ["H", 0.6667, 0.1667, 0.2649], ["H", 0.8333, 0.5, 0.2649], ["H", 0.0, 0.8333, 0.2649], ["H", 1.0, 0.3333, 0.2649], ["O", 0.4399, 0.9468, 0.7572], ["Al", 0.5081, 0.1217, 0.7708], ["Al", 0.0832, 0.8032, 0.7854], ["O", 0.1621, 0.6879, 0.7641], ["Al", 0.467, 0.9506, 0.7181], ["O", 0.7328, 0.5426, 0.7971], ["O", 0.6947, 0.337, 0.959], ["O", 0.3681, 0.149, 0.7629], ["O", 0.105, 0.4223, 0.9098], ["O", 0.3289, 0.3559, 0.9084], ["O", 0.061, 0.8246, 0.7461], ["O", 0.6892, 0.6409, 0.7043], ["O", 0.5459, 0.5293, 0.7566], ["Be", 0.6397, 0.6094, 0.7851], ["Al", 0.4609, 0.1543, 0.8873], ["N", 0.9572, 0.4382, 0.6618], ["Be", 0.4507, 0.3729, 0.8863], ["O", 0.7577, 0.9969, 0.7736], ["Al", 0.0154, 0.8364, 0.6717], ["Be", 0.9652, 0.3681, 0.8934], ["Be", 0.995, 0.5612, 0.6863], ["O", 0.5775, 0.9597, 0.8238], ["Al", 0.4281, 0.8184, 0.8401], ["O", 0.0613, 0.9998, 0.8617], ["O", 0.5418, 0.5096, 0.8673], ["O", 0.9909, 0.69, 0.6974], ["O", 0.698, 0.7462, 0.9], ["O", 0.2174, 0.1438, 0.8109], ["Al", 0.1616, 0.578, 0.9356], ["O", 0.0028, 0.4907, 0.9589], ["Al", 0.8534, 0.7207, 0.7244], ["O", 0.1721, 0.2912, 0.8574], ["O", 0.6134, 0.2049, 0.8662], ["O", 0.672, 0.8354, 0.6557], ["N", 0.6293, 0.9479, 0.7117], ["O", 0.9592, 0.8894, 0.7033], ["O", 0.7663, 0.1269, 0.6552], ["Al", 0.0943, 0.2445, 0.7441], ["Al", 0.0863, 0.4852, 0.7802], ["Al", 0.3093, 0.8362, 0.895], ["Be", 0.3244, 0.0942, 0.7997], ["Al", 0.8516, 0.6023, 0.8282], ["O", 0.2683, 0.5389, 0.7725], ["Al", 0.2114, 0.1586, 0.849], ["O", 0.3492, 0.1972, 0.6599], ["Be", 0.3057, 0.8074, 0.6701], ["Al", 0.6081, 0.1347, 0.831], ["O", 0.5321, 0.1326, 0.707], ["O", 0.3098, 0.6589, 0.6569], ["N", 0.5181, 0.4551, 0.9575], ["O", 0.8132, 0.7148, 0.8487], ["O", 0.9921, 0.3064, 0.7621], ["Al", 0.4707, 0.819, 0.9472], ["Al", 0.3597, 0.2553, 0.7364], ["Al", 0.495, 0.2422, 0.6837], ["Be", 0.4781, 0.584, 0.8501], ["N", 0.6903, 0.2435, 0.7598], ["O", 0.0672, 0.2485, 0.7044], ["O", 0.8439, 0.7211, 0.6534], ["O", 0.4705, 0.8385, 0.9083], ["O", 0.7711, 0.5673, 0.898], ["Al", 0.6401, 0.9617, 0.6729], ["Al", 0.924, 0.8862, 0.8372], ["O", 0.2758, 0.3429, 0.7477], ["O", 0.8653, 0.7197, 0.9581], ["Be", 0.8876, 0.9409, 0.769], ["Al", 0.1789, 0.1854, 0.677], ["Al", 0.8481, 0.3411, 0.946], ["O", 0.3658, 0.2139, 0.8677], ["O", 0.0976, 0.4401, 0.8185], ["O", 0.2193, 0.3509, 0.6572], ["O", 0.8336, 0.4606, 0.8497], ["Al", 0.9201, 0.3794, 0.8311], ["Be", 0.3389, 0.5863, 0.8037], ["O", 0.4866, 0.1447, 0.8083], ["O", 0.0458, 0.141, 0.9092], ["O", 0.5106, 0.5523, 0.6549], ["O", 0.9935, 0.0045, 0.963], ["Be", 0.2013, 0.4065, 0.835], ["O", 0.4729, 0.9397, 0.658], ["Be", 0.5961, 0.3827, 0.942], ["Al", 0.7712, 0.4424, 0.7707], ["Al", 0.3204, 0.0049, 0.9478], ["O", 0.2266, 0.1261, 0.7106], ["Be", 0.6843, 0.2127, 0.7247], ["O", 0.2407, 0.9268, 0.8011], ["O", 0.8178, 0.2806, 0.7059], ["Al", 0.6875, 0.9002, 0.8091], ["O", 0.6347, 0.8564, 0.9596], ["Be", 0.694, 0.6298, 0.877], ["O", 0.294, 0.8229, 0.7058], ["Be", 0.2013, 0.8353, 0.8311], ["O", 0.1738, 0.298, 0.9602], ["O", 0.3554, 0.5055, 0.8281], ["O", 0.8382, 0.3589, 0.9083], ["O", 0.9209, 0.4675, 0.7899], ["N", 0.7915, 0.203, 0.8183], ["Al", 0.3547, 0.7649, 0.7698], ["O", 0.9815, 0.8707, 0.915], ["O", 0.6361, 0.7304, 0.8008], ["O", 0.0739, 0.5352, 0.7128], ["O", 0.5564, 0.3217, 0.9072], ["O", 0.3569, 0.7316, 0.8071], ["Al", 0.1284, 0.7134, 0.7256], ["O", 0.3644, 0.5412, 0.708], ["Al", 0.6154, 0.8409, 0.8898], ["O", 0.7936, 0.8153, 0.7483], ["O", 0.3357, 0.1661, 0.9592], ["O", 0.5119, 0.7372, 0.8583], ["Al", 0.1638, 0.3127, 0.8957], ["O", 0.1689, 0.6993, 0.9111], ["Al", 0.3434, 0.3309, 0.9463], ["O", 0.4482, 0.9658, 0.9614], ["Al", 0.6774, 0.686, 0.6693], ["O", 0.3528, 0.0104, 0.9097], ["Al", 0.3476, 0.5284, 0.6717], ["O", 0.8436, 0.9872, 0.8307], ["O", 0.5052, 0.3546, 0.7125], ["Al", 0.7302, 0.3959, 0.8852], ["N", 0.3115, 0.866, 0.8562], ["O", 0.6403, 0.306, 0.6579], ["Al", 0.7825, 0.2859, 0.6688], ["Al", 0.0041, 0.3646, 0.6992], ["O", 0.036, 0.7151, 0.8203], ["O", 0.1672, 0.826, 0.6562], ["Al", 0.8174, 0.7151, 0.9207], ["O", 0.942, 0.2938, 0.8643], ["O", 0.4812, 0.7356, 0.7515], ["Al", 0.6578, 0.86, 0.7426], ["N", 0.0405, 0.0729, 0.7587], ["O", 0.9761, 0.8974, 0.7981], ["Be", 0.6208, 0.5096, 0.7278], ["Be", 0.0929, 0.0572, 0.7907], ["Al", 0.814, 0.1928, 0.7784], ["O", 0.0644, 0.0223, 0.656], ["Be", 0.0106, 0.8743, 0.9499], ["Al", 0.8306, 0.1181, 0.8526], ["N", 0.3183, 0.6546, 0.9579], ["O", 0.8772, 0.1995, 0.9579], ["Be", 0.0242, 0.997, 0.8961], ["O", 0.7319, 0.0119, 0.8805], ["Al", 0.0085, 0.1543, 0.9469], ["Al", 0.3927, 0.5388, 0.7455], ["O", 0.1545, 0.881, 0.9613], ["O", 0.783, 0.5419, 0.7392], ["Al", 0.0825, 0.9869, 0.7302]]}, "definitions": "The barrier for holes is the channel's valence edge less the insulator's, and that for electrons is the insulator's conduction edge less the channel's. By our own rule, the glass's valence edge passes over one filled level for every 20 anions, which in oxides usually puts it 0.2 to 0.7 eV under the highest, and with nitrogen can put it further. Its conduction edge passes over up to as many empty levels that are spread over fewer than ten atoms.", "run_times": ["r²SCAN and HSE06 on the channel's crystal (4 atoms): 11 s on 16 vCPUs (Intel Xeon).", "melt, quench and vibrations of the glass with PET-MAD, 6 runs (137 atoms): 1,790 to 4,891 s each on 4 vCPUs (AMD EPYC, Intel Xeon).", "r²SCAN relaxation of the glass in the DFT code, 6 runs (137 atoms): 186 to 353 s each on 16 vCPUs (Intel Xeon).", "levels of the glass in the DFT code, once with HSE06 and twice with dielectric-dependent PBE0, 6 runs (137 atoms): 240 to 416 s each on 16 vCPUs (Intel Xeon).", "melt and quench of the insulator on the channel with PET-MAD, 10 runs (314 atoms): 966 to 2,227 s each on 16 vCPUs (AMD EPYC, Intel Xeon).", "r²SCAN relaxation of the stack in the DFT code, 10 runs (404 atoms): 318 to 654 s each on 16 vCPUs (Intel Xeon)."]}